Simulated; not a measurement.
{"formula": "Sr3Sc2Si3O12", "space_group": "Ia-3d", "property": "electric field gradients and quadrupole couplings", "method": {"name": "r²SCAN", "program": "dft", "known_error": "In our tests on 74 crystals, 83 quadrupole couplings of various elements lay typically 10% from the measured ones, and within 25% four times in five, though small ones can be far off."}, "notes": ["The gradients are for atoms at rest. Vzz is the tensor's principal value of largest size. A coupling is the size of eQVzz/h, for the isotope's tabulated quadrupole moment Q (Stone, IAEA, INDC(NDS)-0833, 2021).", "The remaining notes are on the crystal's structure and ground state.", "The gap in r²SCAN is typically 20 to 30% too narrow, by our tests."], "values": {"sites": {"Sr": {"Vzz_1e21_V_per_m2": -10.2, "asymmetry": 0.6, "isotope": "87Sr", "quadrupole_coupling_size_MHz": 75.0, "highest_NQR_line_MHz": 12.1}, "Sc": {"Vzz_1e21_V_per_m2": 3.57, "asymmetry": 0.0, "Vzz_axis": "along ⟨111⟩", "isotope": "45Sc", "quadrupole_coupling_size_MHz": 19.0, "highest_NQR_line_MHz": 4.07}, "Si": {"Vzz_1e21_V_per_m2": -1.38, "asymmetry": 0.0}, "O": {"Vzz_1e21_V_per_m2": 6.29, "asymmetry": 0.28, "isotope": "17O", "quadrupole_coupling_size_MHz": 3.9, "highest_NQR_line_MHz": 1.15}}}, "structure": {"cell": {"a": 12.548}, "sites": [["Sr", "24c", 0.125, 0, 0.25], ["Sc", "16a", 0, 0, 0], ["Si", "24d", 0.375, 0, 0.25], ["O", "96h", 0.0437, 0.0454, 0.6569]], "relaxed_in": "r²SCAN", "starting_structure": "a guess, made by putting other elements into another crystal's structure, and relaxing or resizing it with learned potentials"}, "ground_state": {"method": "r²SCAN", "program": "dft", "energy_above_hull_meV_per_atom": 4, "magnetic_order": "none"}, "notes_on_the_results": {"notes": ["Among the atoms of Sc, Vzz lies along 4 different directions."]}, "run_times": {"this_property": ["r²SCAN single point with electric field gradients (80 atoms, 4×4×4 k-mesh): 17 s on 16 vCPUs (AMD EPYC)."]}}